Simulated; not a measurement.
{"formula": "Sr2CoHfO6", "space_group": "Fm-3m", "property": "Bader charges", "method": {"name": "r²SCAN+U (U = 2.3 eV on Co), with Bader's analysis of the density", "program": "our DFT code", "known_error": "In our tests on over 100 crystals, our DFT code's and VASP's mean charges of an element differed by 0.01 e in the median, and by about 0.3 e at most, in perchlorates, where our DFT code's match a calculation with all the electrons."}, "notes": ["A Bader charge is not an oxidation state: in a salt it's usually smaller, and in an alloy it also counts how the atoms share the space.", "Our own script averages the atoms' charges, and gives any maximum of the density on a bond between two like atoms of a non-metal or metalloid to those atoms.", "The values leave out spin–orbit coupling.", "The remaining notes are on the crystal's structure and ground state.", "In our tests on oxides, the gap in r²SCAN with a U missed measured ones by 0.5 eV on average, and was about as often too wide as too narrow.", "r²SCAN+U can choose the wrong magnetic order, or give one to a crystal that really has none."], "structure": {"cell": {"a": 7.839}, "sites": [["Sr", "8c", 0.25, 0.25, 0.25], ["Co", "4a", 0, 0, 0], ["Hf", "4b", 0.5, 0.5, 0.5], ["O", "24e", 0.2391, 0, 0]], "relaxed_in": "r²SCAN+U (U = 2.3 eV on Co)", "starting_structure": "a calculated one from the Alexandria database"}, "values": {"mean_charges_e": {"Sr": 1.63, "Co": 1.75, "Hf": 2.62, "O": -1.27}, "mean_basin_volumes_Å3": {"Sr": 15.6, "Co": 6.5, "Hf": 9.5, "O": 12.2}}, "ground_state": {"method": "r²SCAN+U", "program": "our DFT code", "energy_above_hull_meV_per_atom": 41, "magnetic_order": "antiferromagnetic"}, "run_times": {"this_property": ["Our DFT code, r²SCAN+U single point with Bader charges (20 atoms, 200 k-points, spin-polarised): 1.9 min on 16 vCPUs (Intel Xeon)."]}}